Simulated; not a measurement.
{"formula": "TaS2", "space_group": "R-3m", "property": "band gap", "method": {"name": "HSE06, without phonons or spin–orbit coupling, but for the values that name the coupling", "program": "dft", "known_error": "In our tests HSE06 closed several narrow gaps, of up to 0.3 eV, and an optical one of 0.75 eV. A zero can also be false where the real crystal has a lower symmetry."}, "notes": ["The calculation keeps the crystal's symmetry, so it could miss a gap that needs orbitals or charges to order, or atoms to pair."], "values": {"band_gap_eV": 0.0, "band_gap_with_spin_orbit_eV": 0.0}, "structure": {"cell": {"a": 3.365, "c": 36.175}, "sites": [["Ta", "6c", 0, 0, 0.0824], ["S", "6c", 0, 0, 0.2088], ["S", "6c", 0, 0, 0.3738]], "relaxed_in": "r²SCAN+rVV10", "starting_structure": "a calculated one from the Materials Project"}, "ground_state": {"method": "r²SCAN+rVV10", "program": "dft", "energy_above_hull_meV_per_atom": 26, "band_gap_eV": 0.0, "band_gap_with_spin_orbit_eV": 0.0, "magnetic_order": "none"}, "notes_on_the_results": {"notes": ["When HSE06 is made self-consistent with spin–orbit coupling, there is still no gap.", "The remaining notes are on the crystal's structure and ground state.", "The crystal lies 26 meV per atom above another structure of this formula, a measured one (COD 9007815) in space group P6_3/mmc."]}, "run_times": {"this_property": ["HSE06 single point with band energies (6 atoms, 128 k-points, bands at 4 k-points): 25 s on 16 vCPUs (AMD EPYC).", "HSE06 single point (6 atoms, 128 k-points): 20 s on 16 vCPUs (Intel Xeon).", "r²SCAN+SOC single point with band energies (6 atoms, 256 k-points, with a search for the band edges): 2.9 min on 16 vCPUs (Intel Xeon).", "HSE06+SOC single point with band energies (6 atoms, 128 k-points, bands at 2 k-points): 63 s on 16 vCPUs (AMD EPYC).", "r²SCAN single point, 2 runs (6 atoms): 2 s (100 k-points) and 6 s (1,024 k-points) on 4 vCPUs (AMD EPYC).", "r²SCAN single point with band energies (6 atoms, 432 k-points, bands at 208 k-points): 12 s on 4 vCPUs (Intel Xeon).", "Together these used 76 vCPU-minutes."]}}